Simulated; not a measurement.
{"formula": "BaY2Si2O7F2", "space_group": "P-1", "property": "refractive index and optical absorption", "method": {"name": "r²SCAN by independent particles, moved to HSE06's gap, without excitons, local fields, phonons or spin–orbit coupling", "program": "dft", "known_error": "In our tests on 54 crystals with direct gaps over 1.2 eV, it missed the refractive index measured below the gap by 3% on average, while Abbe numbers were about a quarter too high, and absorption near the edge was often only half the measured."}, "notes": ["The onsets share the error of HSE06's gap. In our tests on 19 crystals other than halides to which it gave over 6 eV, HSE06 missed the measured gap, mostly an edge of absorption, by 0.65 eV on average, and was usually too narrow.", "The remaining notes are on the crystal's structure and ground state.", "The gap in r²SCAN is typically 20 to 30% too narrow, by our tests."], "values": {"refractive_index_at_long_wavelengths": 1.7, "electronic_permittivity": 2.9, "refractive_index_at_589_nm": 1.72, "refractive_index_at_589_nm_by_polarisation": {"at 37° from b": 1.71, "at 32° from c": 1.72, "at 22° from a": 1.73}, "birefringence_at_long_wavelengths": 0.017, "birefringence_at_589_nm": 0.018, "abbe_number": 67, "onset_of_direct_absorption_at_1_per_μm_eV": 7.2, "onset_above_band_gap_eV": 0.27, "onset_of_direct_absorption_at_10_per_μm_eV": 7.86, "direct_absorption_at_589_nm_per_μm": 0, "efficiency_of_an_ideal_solar_cell_0.5_μm_thick_by_direct_absorption_percent": 0.0}, "structure": {"cell": {"a": 5.168, "b": 6.842, "c": 11.744, "alpha": 92.96, "beta": 102.14, "gamma": 111.48}, "sites": [["Ba", "2i", 0.094, 0.3803, 0.2497], ["Y", "2i", 0.1729, 0.2017, 0.624], ["Y", "2i", 0.3166, 0.1948, 0.9559], ["Si", "2i", 0.2722, 0.9321, 0.218], ["Si", "2i", 0.372, 0.7516, 0.5656], ["O", "2i", 0.0215, 0.2737, 0.7909], ["O", "2i", 0.1272, 0.8534, 0.5558], ["O", "2i", 0.1722, 0.0587, 0.1168], ["O", "2i", 0.2942, 0.554, 0.6399], ["O", "2i", 0.3171, 0.0689, 0.3476], ["O", "2i", 0.4253, 0.7027, 0.4395], ["O", "2i", 0.448, 0.1183, 0.7846], ["F", "2i", 0.2862, 0.8261, 0.9457], ["F", "2i", 0.346, 0.4817, 0.0705]], "relaxed_in": "r²SCAN", "starting_structure": "a measured one from the Crystallography Open Database"}, "ground_state": {"method": "r²SCAN", "program": "dft", "energy_above_hull_meV_per_atom": 0, "magnetic_order": "none"}, "notes_on_the_results": {"notes": ["Every transition is moved up by 1.07 eV, which makes the least direct gap 6.93 eV, as in HSE06. That is also its band gap.", "The transition across r²SCAN's least direct gap, at Γ, is forbidden or nearly so: its Kane energy 2|p|²/m is under 0.01 eV. The first transition at that point whose mean Kane energy is 1 eV or more lies 1.17 eV higher.", "Some polarisation reaches 1 per μm at 7.11 eV, and at 7.63 eV all of them do, a spread of 0.52 eV. The first polarisation lies at 31° from a and the last at 19° from c, 82° apart.", "Up to 14 eV, the mean ε₂, smoothed, has a peak of 3.9 at 11.7 eV."]}, "run_times": {"this_property": ["HSE06 single point with band energies (28 atoms, 18 k-points, bands at 1 k-point): 25 s on 16 vCPUs (AMD EPYC).", "r²SCAN single point with independent-particle optics, 2 runs (28 atoms, 48 k-points): 12 s (1 k-point for the optics, 87 empty bands) and 7.3 min (117 empty bands) on 16 vCPUs (AMD EPYC).", "Together these used 2.1 vCPU-hours."]}}